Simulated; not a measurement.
{"formula": "Ti5NbPt6", "space_group": "Cmmm", "property": "plasma frequency and Fermi velocity", "method": {"name": "r²SCAN", "program": "The DFT code and BoltzTraP2 26.3.1", "known_error": "In our tests on 28 metals, its plasma frequencies missed the measured ones by 13% in the median and were mostly too high, most of all in the magnets Fe and FeSn, at 1.7 and 2.6 times the measured."}, "notes": ["BoltzTraP2 interpolated the bands from 1254 irreducible k-points. The sums over the Fermi surface are at 300 K, without spin–orbit coupling. The plasma frequency is Drude's, unscreened. All electrons are taken to have one mean free path λ, which isn't calculated. Correlations that make electrons heavier are left out.", "These are the figures of the magnetic order that is given, and can change much with that order.", "The remaining notes are on the crystal's structure and ground state.", "r²SCAN can give a metal moments that are too large, or that the real one lacks, and can choose the wrong order."], "caution": "The crystal's structure or ground state is in some doubt; see the notes after the results.", "values": {"plasma_frequency_eV": 5.1, "rms_fermi_velocity_1e5_m_per_s": 4.77, "resistivity_times_mean_free_path_1e-16_ohm_m2": 10.1, "lowest_plasma_frequency_eV": 4.61, "highest_plasma_frequency_eV": 5.94, "resistivity_times_mean_free_path_along_best_axis_1e-16_ohm_m2": 7.98, "resistivity_times_mean_free_path_along_worst_axis_1e-16_ohm_m2": 11.8, "spin_polarisation_of_current_percent": -2}, "structure": {"cell": {"a": 3.969, "b": 11.909, "c": 7.854}, "sites": [["Ti", "2a", 0, 0, 0], ["Ti", "4i", 0, 0.3336, 0], ["Ti", "4j", 0, 0.3352, 0.5], ["Nb", "2d", 0, 0, 0.5], ["Pt", "4l", 0, 0.5, 0.2446], ["Pt", "8n", 0, 0.1674, 0.2478]], "relaxed_in": "r²SCAN", "starting_structure": "a calculated one from the Alexandria database"}, "ground_state": {"method": "r²SCAN", "program": "dft", "energy_above_hull_meV_per_atom": 29, "magnetic_order": "ferromagnetic", "kind_of_order_is_decided_in_this_method": false}, "notes_on_the_results": {"notes": ["The plasma frequency is 5.94 eV along c, 4.64 along a and 4.61 along b, with a root mean square of 5.10.", "The resistivity times λ is 7.98 × 10⁻¹⁶ Ω m² along c, 11.6 along a and 11.8 along b, with a harmonic mean of 10.1.", "The mean plasma frequency is 3.57 eV for the majority spin and 3.65 eV for the minority spin, which add in squares. In these sums the two spins have 0.38 and 0.30 states per eV and atom, with root-mean-square velocities of 4.45 and 5.15 × 10⁵ m/s. With one relaxation time, the current's spin polarisation is 2%, in favour of the minority spin.", "The remaining notes are on the crystal's structure and ground state.", "The magnetic order is undecided, since the lowest states are too close to rank with confidence."]}, "run_times": {"this_property": ["r²SCAN single point with band energies, 10 runs (12 atoms, 640 k-points, spin-polarised): from 42 s (bands at 81 k-points) to 84 s (bands at 320 k-points) on 16 vCPUs (AMD EPYC), summing to 11 min.", "BoltzTraP2, band interpolation and Boltzmann transport, 4 runs (12 atoms): from 11 s (18 bands, 81 irreducible k-points) to 29 s (21 bands, 1,254 irreducible k-points) on 4 vCPUs (AMD EPYC), summing to 73 s.", "Together these used 3.0 vCPU-hours."]}}